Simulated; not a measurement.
{"series": "A free film of a compound in the phase monoclinic (P2₁/c) with (011) faces, 8 layers of cations thick, at its crystal's own lattice, with 1 × (O replaced by 2 Cl) on each face of the cell", "what_changes": "the compound", "about": "These values are gathered from the members' own records, and the series may have further members that aren't given here. A pair of members is compared in the methods that have both. The methods disagree on it if two put it in opposite orders, each by more than any stated margin, and it's otherwise too close to tell if one is within that margin. Signs are counted likewise. A percentage is null where the mean size is within the margin. Agreement between methods doesn't show that they're right.", "quantities": [{"quantity": "the mean surface energy of its two faces, against free HCl and H2O at 0 K, in J/m²", "methods_and_checks": ["Single points, in VASP unless another code is named, on r²SCAN+rVV10 structures that the learned potential PET-MAD searched, at 0 K with static nuclei. One-shot HSE06 is HSE06's energy and levels on r²SCAN+rVV10's orbitals, without self-consistency. It hasn't been checked against measurements. A search with twice the effort, from another seed, found a lower form, by over 0.02 J/m², in 3 of 34 films with an ending or moved ions that keep their phase. The largest gain was 0.09 J/m², or 8% of their mean surface energy. The records give the forms so found, but a film with no such start may have missed as much."], "members": [{"member": "HfO2", "r²SCAN+rVV10": 0.711, "r²SCAN": 0.563, "PBEsol": 0.522, "LDA": 0.63, "one-shot HSE06": 0.454}, {"member": "ZrO2", "r²SCAN+rVV10": 0.607, "r²SCAN": 0.472, "PBEsol": 0.449, "LDA": 0.553, "one-shot HSE06": 0.385}, {"member": "Hf0.5Zr0.5O2", "r²SCAN+rVV10": 0.657, "r²SCAN": 0.516, "PBEsol": 0.485, "LDA": 0.589, "one-shot HSE06": 0.419}], "agreement": {"margin": 0.02, "all methods": {"on_each_member's_sign": {"agree": 3, "disagree": 0}, "on_each_pair's_order": {"agree": 3, "disagree": 0}}, "r²SCAN against r²SCAN+rVV10": {"on_each_member's_sign": {"agree": 3, "disagree": 0}, "on_each_pair's_order": {"agree": 3, "disagree": 0}, "mean_difference": -0.141, "mean_absolute_difference_as_percent_of_the_mean_size": 21.5, "mean_absolute_difference_in_changes_between_members_as_percent_of_their_mean_size": 12.5}, "PBEsol against r²SCAN+rVV10": {"on_each_member's_sign": {"agree": 3, "disagree": 0}, "on_each_pair's_order": {"agree": 3, "disagree": 0}, "mean_difference": -0.173, "mean_absolute_difference_as_percent_of_the_mean_size": 26.3, "mean_absolute_difference_in_changes_between_members_as_percent_of_their_mean_size": 29.8}, "LDA against r²SCAN+rVV10": {"on_each_member's_sign": {"agree": 3, "disagree": 0}, "on_each_pair's_order": {"agree": 3, "disagree": 0}, "mean_difference": -0.0677, "mean_absolute_difference_as_percent_of_the_mean_size": 10.3, "mean_absolute_difference_in_changes_between_members_as_percent_of_their_mean_size": 26.0}, "one-shot HSE06 against r²SCAN+rVV10": {"on_each_member's_sign": {"agree": 3, "disagree": 0}, "on_each_pair's_order": {"agree": 3, "disagree": 0}, "mean_difference": -0.239, "mean_absolute_difference_as_percent_of_the_mean_size": 36.3, "mean_absolute_difference_in_changes_between_members_as_percent_of_their_mean_size": 33.7}}}, {"quantity": "the film's energy over the compound's usual crystal, against free HCl and H2O at 0 K, in meV per cation", "methods_and_checks": ["Single points, in VASP unless another code is named, on r²SCAN+rVV10 structures that the learned potential PET-MAD searched, at 0 K with static nuclei. One-shot HSE06 is HSE06's energy and levels on r²SCAN+rVV10's orbitals, without self-consistency. It hasn't been checked against measurements. A search with twice the effort, from another seed, found a lower form, by over 0.02 J/m², in 3 of 34 films with an ending or moved ions that keep their phase. The largest gain was 0.09 J/m², or 8% of their mean surface energy. The records give the forms so found, but a film with no such start may have missed as much."], "members": [{"member": "HfO2", "r²SCAN+rVV10": 206.6, "r²SCAN": 163.7, "PBEsol": 151.9, "LDA": 183.1, "one-shot HSE06": 132.0}, {"member": "ZrO2", "r²SCAN+rVV10": 179.5, "r²SCAN": 139.7, "PBEsol": 132.8, "LDA": 163.6, "one-shot HSE06": 114.0}, {"member": "Hf0.5Zr0.5O2", "r²SCAN+rVV10": 192.7, "r²SCAN": 151.4, "PBEsol": 142.1, "LDA": 172.9, "one-shot HSE06": 122.9}], "agreement": {"margin": 3.0, "all methods": {"on_each_member's_sign": {"agree": 3, "disagree": 0}, "on_each_pair's_order": {"agree": 3, "disagree": 0}}, "r²SCAN against r²SCAN+rVV10": {"on_each_member's_sign": {"agree": 3, "disagree": 0}, "on_each_pair's_order": {"agree": 3, "disagree": 0}, "mean_difference": -41.3, "mean_absolute_difference_as_percent_of_the_mean_size": 21.4, "mean_absolute_difference_in_changes_between_members_as_percent_of_their_mean_size": 11.4}, "PBEsol against r²SCAN+rVV10": {"on_each_member's_sign": {"agree": 3, "disagree": 0}, "on_each_pair's_order": {"agree": 3, "disagree": 0}, "mean_difference": -50.7, "mean_absolute_difference_as_percent_of_the_mean_size": 26.3, "mean_absolute_difference_in_changes_between_members_as_percent_of_their_mean_size": 29.5}, "LDA against r²SCAN+rVV10": {"on_each_member's_sign": {"agree": 3, "disagree": 0}, "on_each_pair's_order": {"agree": 3, "disagree": 0}, "mean_difference": -19.7, "mean_absolute_difference_as_percent_of_the_mean_size": 10.2, "mean_absolute_difference_in_changes_between_members_as_percent_of_their_mean_size": 28.0}, "one-shot HSE06 against r²SCAN+rVV10": {"on_each_member's_sign": {"agree": 3, "disagree": 0}, "on_each_pair's_order": {"agree": 3, "disagree": 0}, "mean_difference": -70.0, "mean_absolute_difference_as_percent_of_the_mean_size": 36.3, "mean_absolute_difference_in_changes_between_members_as_percent_of_their_mean_size": 33.6}}}, {"quantity": "the film's gap, in eV", "methods_and_checks": ["Single points, in VASP unless another code is named, on r²SCAN+rVV10 structures that the learned potential PET-MAD searched, at 0 K with static nuclei. One-shot HSE06 is HSE06's energy and levels on r²SCAN+rVV10's orbitals, without self-consistency. The crystals' ionisation energies in HSE06, one-shot or self-consistent, against 9 from photoemission on oxides and GaN: 7% off on average (our mark is 10%), and 3 are too large in size; the changes between them are 71% off (mark 50%), and 24 of 27 go the right way. This missed our marks. A search with twice the effort, from another seed, found a lower form, by over 0.02 J/m², in 3 of 34 films with an ending or moved ions that keep their phase. The largest gain was 0.09 J/m², or 8% of their mean surface energy. The records give the forms so found, but a film with no such start may have missed as much. One-shot gaps are wider than self-consistent ones by 10% in TiO2, 32% in CeO2, and within 5% of them in our other compounds that had both."], "members": [{"member": "HfO2", "r²SCAN+rVV10": 4.51, "one-shot HSE06": 5.64}, {"member": "ZrO2", "r²SCAN+rVV10": 4.12, "one-shot HSE06": 5.22}, {"member": "Hf0.5Zr0.5O2", "r²SCAN+rVV10": 4.22, "one-shot HSE06": 5.34}], "agreement": {"margin": 0.05, "one-shot HSE06 against r²SCAN+rVV10": {"on_each_member's_sign": {"agree": 3, "disagree": 0}, "on_each_pair's_order": {"agree": 3, "disagree": 0}, "mean_difference": 1.12, "mean_absolute_difference_as_percent_of_the_mean_size": 26.1, "mean_absolute_difference_in_changes_between_members_as_percent_of_their_mean_size": 7.7}}}, {"quantity": "the crystal's ionisation energy through the film's faces, as their mean, in eV", "methods_and_checks": ["Single points, in VASP unless another code is named, on r²SCAN+rVV10 structures that the learned potential PET-MAD searched, at 0 K with static nuclei. One-shot HSE06 is HSE06's energy and levels on r²SCAN+rVV10's orbitals, without self-consistency. The crystals' ionisation energies in HSE06, one-shot or self-consistent, against 9 from photoemission on oxides and GaN: 7% off on average (our mark is 10%), and 3 are too large in size; the changes between them are 71% off (mark 50%), and 24 of 27 go the right way. This missed our marks. A search with twice the effort, from another seed, found a lower form, by over 0.02 J/m², in 3 of 34 films with an ending or moved ions that keep their phase. The largest gain was 0.09 J/m², or 8% of their mean surface energy. The records give the forms so found, but a film with no such start may have missed as much. One-shot gaps are wider than self-consistent ones by 10% in TiO2, 32% in CeO2, and within 5% of them in our other compounds that had both."], "members": [{"member": "HfO2", "r²SCAN+rVV10": 8.77, "one-shot HSE06": 9.51}, {"member": "ZrO2", "r²SCAN+rVV10": 8.74, "one-shot HSE06": 9.47}, {"member": "Hf0.5Zr0.5O2", "r²SCAN+rVV10": 8.75, "one-shot HSE06": 9.48}], "agreement": {"margin": 0.05, "one-shot HSE06 against r²SCAN+rVV10": {"on_each_member's_sign": {"agree": 3, "disagree": 0}, "on_each_pair's_order": {"agree": 0, "disagree": 0, "too_close_to_tell": 3}, "mean_difference": 0.733, "mean_absolute_difference_as_percent_of_the_mean_size": 8.4, "mean_absolute_difference_in_changes_between_members_as_percent_of_their_mean_size": null}}}, {"quantity": "the energy of the change from the bare film, against free HCl and H2O at 0 K, in eV for each (O replaced by 2 Cl)", "methods_and_checks": ["Single points, in VASP unless another code is named, on r²SCAN+rVV10 structures that the learned potential PET-MAD searched, at 0 K with static nuclei. One-shot HSE06 is HSE06's energy and levels on r²SCAN+rVV10's orbitals, without self-consistency. It hasn't been checked against measurements. A search with twice the effort, from another seed, found a lower form, by over 0.02 J/m², in 3 of 34 films with an ending or moved ions that keep their phase. The largest gain was 0.09 J/m², or 8% of their mean surface energy. The records give the forms so found, but a film with no such start may have missed as much."], "members": [{"member": "HfO2", "r²SCAN+rVV10": -2.962, "r²SCAN": -2.766, "PBEsol": -2.587, "LDA": -2.798, "one-shot HSE06": -2.7}, {"member": "ZrO2", "r²SCAN+rVV10": -2.829, "r²SCAN": -2.645, "PBEsol": -2.466, "LDA": -2.69, "one-shot HSE06": -2.607}, {"member": "Hf0.5Zr0.5O2", "r²SCAN+rVV10": -2.889, "r²SCAN": -2.698, "PBEsol": -2.52, "LDA": -2.74, "one-shot HSE06": -2.646}], "agreement": {"margin": 0.03, "all methods": {"on_each_member's_sign": {"agree": 3, "disagree": 0}, "on_each_pair's_order": {"agree": 3, "disagree": 0}}, "r²SCAN against r²SCAN+rVV10": {"on_each_member's_sign": {"agree": 3, "disagree": 0}, "on_each_pair's_order": {"agree": 3, "disagree": 0}, "mean_difference": 0.19, "mean_absolute_difference_as_percent_of_the_mean_size": 6.6, "mean_absolute_difference_in_changes_between_members_as_percent_of_their_mean_size": 9.0}, "PBEsol against r²SCAN+rVV10": {"on_each_member's_sign": {"agree": 3, "disagree": 0}, "on_each_pair's_order": {"agree": 3, "disagree": 0}, "mean_difference": 0.369, "mean_absolute_difference_as_percent_of_the_mean_size": 12.8, "mean_absolute_difference_in_changes_between_members_as_percent_of_their_mean_size": 9.0}, "LDA against r²SCAN+rVV10": {"on_each_member's_sign": {"agree": 3, "disagree": 0}, "on_each_pair's_order": {"agree": 3, "disagree": 0}, "mean_difference": 0.151, "mean_absolute_difference_as_percent_of_the_mean_size": 5.2, "mean_absolute_difference_in_changes_between_members_as_percent_of_their_mean_size": 18.8}, "one-shot HSE06 against r²SCAN+rVV10": {"on_each_member's_sign": {"agree": 3, "disagree": 0}, "on_each_pair's_order": {"agree": 3, "disagree": 0}, "mean_difference": 0.242, "mean_absolute_difference_as_percent_of_the_mean_size": 8.4, "mean_absolute_difference_in_changes_between_members_as_percent_of_their_mean_size": 30.1}}}, {"quantity": "the mean surface stress, in N/m", "methods_and_checks": ["Single points, in VASP unless another code is named, on r²SCAN+rVV10 structures that the learned potential PET-MAD searched, at 0 K with static nuclei. One-shot HSE06 is HSE06's energy and levels on r²SCAN+rVV10's orbitals, without self-consistency. It hasn't been checked against measurements. A search with twice the effort, from another seed, found a lower form, by over 0.02 J/m², in 3 of 34 films with an ending or moved ions that keep their phase. The largest gain was 0.09 J/m², or 8% of their mean surface energy. The records give the forms so found, but a film with no such start may have missed as much."], "members": [{"member": "HfO2", "r²SCAN+rVV10": -0.07}, {"member": "ZrO2", "r²SCAN+rVV10": -0.18}, {"member": "Hf0.5Zr0.5O2", "r²SCAN+rVV10": -0.15}]}]}